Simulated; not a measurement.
{"formula": "Sr2Zn3GaGe4", "space_group": "P-4m2", "property": "Bader charges", "method": {"name": "r²SCAN, with Bader's analysis of the density", "program": "our DFT code", "known_error": "In our tests on over 100 crystals, our DFT code's and VASP's mean charges of an element differed by 0.01 e in the median, and by about 0.3 e at most, in perchlorates, where our DFT code's match a calculation with all the electrons."}, "notes": ["Sites are numbered by element in the order of the structure's list, and are given only where an element's atoms differ by 0.05 e or more.", "A Bader charge is not an oxidation state: in a salt it's usually smaller, and in an alloy it also counts how the atoms share the space.", "Our own script averages the atoms' charges, and gives any maximum of the density on a bond between two like atoms of a non-metal or metalloid to those atoms.", "Electrons between the atoms, as in an electride, count as an atom's unless the density has a maximum there."], "structure": {"cell": {"a": 4.443, "c": 10.444}, "sites": [["Sr", "2g", 0, 0.5, 0.2526], ["Zn", "1a", 0, 0, 0], ["Zn", "2g", 0, 0.5, 0.6289], ["Ga", "1b", 0.5, 0.5, 0], ["Ge", "1c", 0.5, 0.5, 0.5], ["Ge", "1d", 0, 0, 0.5], ["Ge", "2g", 0, 0.5, 0.867]], "relaxed_in": "r²SCAN", "starting_structure": "a calculated one from the Alexandria database"}, "values": {"mean_charges_e": {"Sr": 1.4, "Zn": 0.05, "Ga": 0.09, "Ge": -0.76}, "charges_of_unlike_sites_e": {"Zn1": 0.11, "Zn2": 0.02, "Ge1": -0.6, "Ge2": -0.6, "Ge3": -0.92}, "mean_basin_volumes_Å3": {"Sr": 19.1, "Zn": 16.9, "Ga": 18.9, "Ge": 24.6}}, "ground_state": {"method": "r²SCAN", "program": "our DFT code", "energy_above_hull_meV_per_atom": 19, "magnetic_order": "none"}, "run_times": {"this_property": ["Our DFT code, r²SCAN single point with Bader charges (10 atoms, 432 k-points): 39 s on 4 vCPUs (AMD EPYC)."]}}